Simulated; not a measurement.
{"formula": "Ca3Ir3Ge8", "space_group": "C2/m", "property": "optical response and colour of a metal", "method": {"name": "r²SCAN", "program": "dft", "known_error": "In our tests on 21 metals, its reflectance near 633 nm missed the measured one by 4 percentage points in the median, but by 19 to 28 in copper, TiN and AuAl₂, and in an earlier test by 38 in VN."}, "notes": ["The spectrum is that of independent particles, without local fields or spin–orbit coupling. The free electrons' damping isn't calculated, but taken as 0.1 eV. The transitions between bands are smeared by 0.1 eV, and their lifetimes, which would smooth peaks and dips, are left out.", "A reflectance is a flat surface's at normal incidence, and the colour is that of its mirror reflection in daylight. They and ε are means over polarisations. The film is free-standing and has that mean ε, and the sunlight is AM1.5G. The sphere is far smaller than the wavelength, and a value for a range is a mean over photon energy.", "The lowest plasmon is taken as the first energy at which ε₁ rises through zero with an ε₂ under 2, or under 5 if that zero is sharp. The strongest peak of energy loss can lie far higher. Over 8 eV ε₁ often grazes zero, so the plasmon can be many eV wide, and another zero could have counted. Its energy hasn't been tested against measurement."], "values": {"unscreened_plasma_energy_of_free_electrons_eV": 2.61, "least_unscreened_plasma_energy_over_polarisations_eV": 2.28, "polarisation_of_plasmon_and_onset": "in the direction in which the crystal conducts best", "lowest_plasmon_eV": 17.09, "interband_onset_eV": null, "reflectance_percent": {"450 nm": 51, "550 nm": 53, "633 nm": 55, "650 nm": 55}, "permittivity_at_633_nm": {"ε1": -0.56, "ε2": 21}, "interband_ε2": {"0.5 eV": 77, "0.75 eV": 56, "1 eV": 45, "1.25 eV": 37, "1.5 eV": 28, "2 eV": 20, "3 eV": 16, "5 eV": 10}, "plasmonic_quality_−ε1/ε2_at_633_nm": 0.03, "colour_CIELAB": {"L*": 78, "a*": 1, "b*": 2, "C*": 2}, "sunlight_absorbed_by_an_opaque_piece_percent": 41, "daylight_through_a_10_nm_film_percent": 23, "width_of_hyperbolic_range_eV": 0.0, "absorption_of_a_small_sphere_in_water_um2_per_um3": {"400 to 700 nm": 14, "700 to 1350 nm": 4.5}, "mean_interband_ε2_from_800_to_2500_nm": 47}, "structure": {"cell": {"a": 15.557, "b": 4.506, "c": 8.786, "beta": 123.47}, "sites": [["Ca", "2a", 0, 0, 0], ["Ca", "4i", 0.2875, 0, 0.292], ["Ir", "2c", 0, 0, 0.5], ["Ir", "4i", 0.3511, 0, 0.0039], ["Ge", "4i", 0.1394, 0, 0.4298], ["Ge", "4i", 0.1576, 0, 0.8749], ["Ge", "4i", 0.3459, 0, 0.7209], ["Ge", "4i", 0.4957, 0, 0.3259]], "relaxed_in": "r²SCAN", "starting_structure": "a calculated one from the Alexandria database"}, "ground_state": {"method": "r²SCAN", "program": "dft", "energy_above_hull_meV_per_atom": 115, "magnetic_order": "none"}, "notes_on_the_results": {"notes": ["The free electrons' plasma energy is 2.61 eV (3.0 along b, 2.5 at 44° from c and 2.3 at 10° from a). The plasmon is given for light polarised in the direction in which the crystal conducts best. That polarisation's ε₁ first rises through zero at 2.11 eV, but with an ε₂ of 18 that is too damped to count as a plasmon. The lowest zero that is sharp, or has little loss, is the plasmon at 17.09 eV.", "For light polarised in the direction in which the crystal conducts best, the ε₂ of the transitions between bands is already over 1 at 0.3 eV, the lowest energy that is looked at, so no onset is given. A clear window, in which it stays under 1 just above the plasmon, is looked for only where the plasmon lies under 5 eV.", "At 633 nm, by axis, ε is −4.3 + 24i at 51° from a, −2.6 + 19i along b and 5.3 + 20i at 17° from c. Depending on the polarisation, the reflectance runs from 50 to 59%, a contrast of 10 points by the unrounded values.", "The absorption of a small sphere of it in water has no strong, clear peak between 0.5 and 5 eV, but rises to 51 μm² per μm³ by 5 eV. The sphere's plasmon needs ε₁ near −3.5 and a small ε₂.", "From 0.3 eV, the lowest energy that is looked at, to 3.46 eV, ε₁ is negative for one polarisation and positive for another, and that is the widest of several such stretches. But to count as hyperbolic it has to be larger in size than ε₂ in both, and no such range is 0.05 eV wide. Within that stretch it comes nearest at 2.24 eV, where ε is −5.3 + 20i nearly perpendicular to the bc plane and 6.6 + 18i at 3° from c."]}, "run_times": {"this_property": ["r²SCAN single point with independent-particle optics (14 atoms, 240 k-points, 120-point k-mesh for the optics, 202 bands, k·p interpolation between the k-points): 2.0 min on 16 vCPUs (Intel Xeon)."]}}